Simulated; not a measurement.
{"formula": "AgCuFeO4", "space_group": "C2/m", "property": "effective masses", "method": {"name": "r²SCAN+U without spin–orbit coupling or phonons, as the bare bands' conductivity masses, averaged over each edge's carriers at 300 K", "program": "The DFT code and BoltzTraP2 26.3.1"}, "notes": ["A carrier's mass is the harmonic mean over directions.", "The distance to the next band is the least at one k-point, among the states within 0.1 eV of the edge.", "The moments are held in their order, which a real crystal may have lost at 300 K. Another order, even of nearly the same energy, can halve or double a heavy mass.", "These masses can depend strongly on the U, and with the same U two codes differed by a quarter in one of our tests. Real carriers in such a crystal may hop as small polarons, which are left out.", "The remaining notes are on the crystal's structure and ground state.", "r²SCAN binds monovalent Cu in oxides too weakly against divalent Cu and the metal, by about 0.1 eV for each Cu atom in our test against measurement. So it makes Cu₂O unstable against CuO and Cu, though the real one is stable.", "In our tests on oxides, the gap in r²SCAN with a U missed measured ones by 0.5 eV on average, and was about as often too wide as too narrow.", "r²SCAN+U can choose the wrong magnetic order, or give one to a crystal that really has none."], "caution": "Some of these results are doubtful; see the notes after them.", "values": {"electron_mass_mₑ": 3.1, "electron_masses_by_direction_mₑ": {"along b": 1.7, "along c": 3.0, "normal to the bc plane": 18}, "electron_density_of_states_mass_mₑ": 7.7, "effective_density_of_conduction_states_at_300_K_per_cm3": 5.3e+20, "distance_to_the_next_conduction_band_of_its_spin_eV": 0.0, "hole_mass_mₑ": 1.2, "hole_masses_by_direction_mₑ": {"at 15° from [10−1]": 0.53, "at 27° from [101]": 2.3, "along b": 3.7}, "hole_density_of_states_mass_mₑ": 1.6, "effective_density_of_valence_states_at_300_K_per_cm3": 4.9e+19, "distance_to_the_next_valence_band_of_its_spin_eV": 0.21}, "structure": {"cell": {"a": 11.475, "b": 5.745, "c": 5.504, "beta": 115.52}, "sites": [["Ag", "4i", 0.4018, 0, 0.6167], ["Cu", "2a", 0, 0, 0], ["Cu", "2c", 0, 0, 0.5], ["Fe", "4e", 0.25, 0.25, 0], ["O", "4i", 0.2441, 0, 0.2157], ["O", "4i", 0.2639, 0, 0.7959], ["O", "8j", 0.0391, 0.2071, 0.7846]], "relaxed_in": "r²SCAN+U (U = 2.5 eV on Fe)", "starting_structure": "a calculated one, made by putting other elements into a structure from the Materials Project or the Crystallography Open Database and relaxing it with the learned potential PET-OMat"}, "ground_state": {"method": "r²SCAN+U", "program": "dft", "energy_above_hull_meV_per_atom": 104, "magnetic_order": "antiferromagnetic"}, "notes_on_the_results": {"notes": ["The gap of these bands, 0.30 eV, is well under HSE06's, 0.93, but HSE06 can overstate the gaps of such compounds, so either may be the nearer.", "The real crystal may be a metal, without these band edges.", "The magnetic cell is twice as large as the crystal's primitive cell. That folds the bands, so the next band can be the same one, brought from another wavevector.", "The remaining notes are on the crystal's structure and ground state.", "The crystal's relaxation began in space group Imma with 14 atoms in the primitive cell, and didn't keep that symmetry."], "on_the_method": {"known_error": "We have no test on magnets or on bands as narrow as its electrons', whose masses depend strongly on the functional and the U, and whose real carriers often hop as small polarons."}}, "run_times": {"this_property": ["r²SCAN+U single point with band energies, 7 runs (28 atoms, 128 k-points, spin-polarised): from 50 s (bands at 57 k-points) to 98 s (bands at 290 k-points) on 16 vCPUs (AMD EPYC), summing to 8.9 min.", "BoltzTraP2, band interpolation and Boltzmann transport (28 atoms, 20 bands, 572 irreducible k-points): 14 s on 4 vCPUs (AMD EPYC).", "Together these used 2.4 vCPU-hours."]}}